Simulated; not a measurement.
{"reaction": "Hf(NMe2)4(C2H4) → Hf(NMe2)4 + C2H4", "what": "Loss of C2H4 from tetrakis(dimethylamido)(ethylene)hafnium as a neutral molecule, in the gas", "ligands": {"NMe2": "dimethylamido", "C2H4": "ethylene"}, "about": "Each species is calculated as one uncharged molecule in vacuum, in its lowest form found, whatever its form in a real solid, liquid or vapour. Molecules are chosen to fill series, and some have never been made.", "series": ["Loss of C2H4 from M(NMe2)4(C2H4) as a neutral molecule, in the gas", "Loss of L from Hf(NMe2)4L as a neutral molecule, in the gas", "Loss of C2H4 from Hf(C2H4)Z4 as a neutral molecule, in the gas"], "method": {"program": "The DFT code, in Gaussian basis sets, with all electrons and scalar relativity (X2C).", "structures": "Shapes, conformers and spins were searched with the learned potential OrbMol-v2. The lowest few of each spin were then relaxed in PBE0-D3(BJ), which also gave the harmonic vibrations. That used x2c-TZVPPall on C and H, and the energies' basis on other atoms.", "energies": "Single points on those structures, each with a search for lower electronic states, in x2c-TZVPPall (quadruple zeta from K on) with added diffuse functions, and with no counterpoise correction. Open shells are unrestricted, and so is a singlet where that lowers it. Each species has the spin that is lowest in ωB97M-V, which is the main method. ωB97M(2) is a double hybrid.", "CCSD(T)": "On restricted Hartree–Fock orbitals, in x2c-TZVPPall, plus MP2's change on going to x2c-QZVPPall with added diffuse functions. Hf to Hg instead have cc-pwCVTZ-PP and cc-pwCVQZ-PP, with core potentials. The valence is correlated, with any shells just under it, and the rest is frozen. It isn't extrapolated to a complete basis.", "thermal_terms": "An ideal gas at 1 bar, of rigid rotors with PBE0-D3(BJ)'s unscaled harmonic vibrations. The entropy of modes under about 100 cm⁻¹ is damped by Grimme's formula. Only one conformer counts, so entropies and free energies of floppy molecules are rough. All the methods share these terms, and the spin–orbit shift.", "charges_and_bond_orders": "Intrinsic charges and spin populations come from the DFT code's own form of intrinsic atomic orbitals, and bond orders are Wiberg–Mayer indices in similar orbitals.", "spin_orbit_coupling": "Its shift is that of self-consistent two-component PBE0, in a triple-zeta basis with spin–orbit core potentials on heavy atoms. A light degenerate radical has its first-order lowering instead, and a free F, Cl or Br atom has its hydride's shift plus that lowering (an atom's from the DFT code's built-in PBE atom)."}, "check_against_measurements": "This reaction counts as unchecked, as the check had too few cases like it. On 25 measured binding enthalpies of neutral ligands (mostly CO on transition metals, and amines and ethers on group 13), ωB97M-V is off by a mean of 13 kJ/mol (12%), and misses the marks that were set beforehand.", "check_of_the_search": "Of 139 random reactions that were searched again, with 2.5 times the effort and other random starts, 0 of 263 species and 2 of 32 saddles came out over 4 kJ/mol lower. The largest fall in a barrier was 41 kJ/mol (13%). The reaction enthalpies moved by a mean of 0.1 kJ/mol (0.04%). That leaves out 1 whose repeat hadn't ended.", "products_less_reactants": {"enthalpy_at_298_K_kJ_per_mol": {"ωB97M-V": 12.7, "PBE0-D3(BJ)": 13.1, "r²SCAN-D4": 10.9, "ωB97M(2)": 11.6, "CCSD(T)": 12.5}, "agreement": "The 5 values agree on its sign. They span 2 kJ/mol, or 17% of ωB97M-V's.", "its_parts_kJ_per_mol": {"ωB97M-V electronic energy": 18.3, "spin–orbit shift": 0.0, "PBE0-D3(BJ) zero-point energy": -4.2, "heating to 298 K": -1.5}, "PBE0-D3(BJ)_entropy_at_298_K_J_per_mol_K": 129, "ωB97M-V_Gibbs_energy_at_1_bar_kJ_per_mol": {"298 K": -26, "500 K": -55, "700 K": -83}, "D3(BJ)_dispersion's_part_of_PBE0's_value_kJ_per_mol": 16.7}, "the_broken_bond_in_PBE0-D3(BJ)": {"ligand": "C2H4", "binds": "not bonded to the centre", "distances_Å": {"Hf–C": [4.258, 4.428]}, "sum_of_those_bonds'_orders": 0.0, "ligand's_intrinsic_charge_e": 0.0, "ligand's_Bader_charge_e": 0.0, "electronic_energy_to_part_the_unrelaxed_fragments_kJ_per_mol": 20, "their_relaxation_afterwards_kJ_per_mol": {"the rest": -1, "the ligand": 0}}, "ceilings_on_the_rate": {"method": "A rough ceiling, as no path was searched: the equilibrium constant, times the rate at which the two products would rejoin if every collision of hard spheres 5 Å across did so, and at most kT/h. A barrier to rejoining, a change of spin or the need to line up makes the real rate lower, perhaps by powers of ten. It's the forward rate alone, in the high-pressure limit, so a small molecule at a reactor's pressure can be far slower, and a surface far faster. The rates aren't checked against measurements, and an error of 10 kJ/mol changes one 8-fold at 300 °C. The methods share their entropies, whose error can be tenfold too, and isn't in the spread.", "200 °C": "In every method it's at the cap that kT/h sets, 10^13.0 per s, so the energies don't limit it.", "300 °C": "In every method it's at the cap that kT/h sets, 10^13.1 per s, so the energies don't limit it.", "400 °C": "In every method it's at the cap that kT/h sets, 10^13.1 per s, so the energies don't limit it."}, "species": [{"species": "Hf(NMe2)4(C2H4)", "name": "tetrakis(dimethylamido)(ethylene)hafnium", "formula": "C10H28HfN4", "spin": "singlet", "starts_relaxed": {"by the learned potential": 56, "by DFT, until clearly higher": 3}, "in_PBE0-D3(BJ)": {"bonds_to_the_centre": [{"ligand": "NMe2", "count": 2, "distances_Å": {"Hf–N": 2.046}, "bond_order": 0.91, "relaxed_force_constant_N_per_m": 280, "ligand's_intrinsic_charge_e": -0.36}, {"ligand": "NMe2", "count": 2, "distances_Å": {"Hf–N": 2.028}, "bond_order": 0.97, "relaxed_force_constant_N_per_m": 298, "ligand's_intrinsic_charge_e": -0.33}, {"ligand": "C2H4", "count": 1, "binds": "not bonded to the centre", "distances_Å": {"Hf–C": [4.258, 4.428]}, "sum_of_those_bonds'_orders": 0.0, "ligand's_intrinsic_charge_e": 0.0}], "angles_degrees": {"N–Hf–N": [107, 108, 110, 111, 113]}, "centre's_charge_e": {"intrinsic": 1.37, "Bader": 2.45}, "dipole_moment_D": 0.18, "highest_filled_level_eV": -5.78, "orbital_gap_eV": 5.5, "zero_point_energy_kJ_per_mol": 989.9, "entropy_at_298_K_J_per_mol_K": 721, "strongest_harmonic_infrared_bands_[cm⁻¹,km/mol]": [[988, 356], [992, 225], [2960, 510], [2966, 431], [2994, 397]], "atoms_Å": "Hf 0.000 0.000 0.000; C 0.348 -0.317 3.112; N -0.429 0.151 1.995; C -1.607 0.866 2.419; H -0.225 -1.002 3.756; H 1.236 -0.854 2.772; H 0.686 0.514 3.750; H -2.152 1.272 1.560; H -1.356 1.717 3.070; H -2.305 0.225 2.978; C 2.123 -2.054 0.173; N 1.878 -0.709 -0.290; C 3.037 -0.113 -0.898; H 2.420 -2.725 -0.646; H 1.225 -2.487 0.631; H 2.918 -2.090 0.932; H 2.813 0.900 -1.236; H 3.382 -0.689 -1.770; H 3.882 -0.057 -0.196; C -2.746 -1.249 -0.682; N -1.346 -1.155 -1.013; C -1.022 -1.918 -2.192; H -2.978 -0.667 0.214; H -3.054 -2.285 -0.482; H -3.382 -0.869 -1.496; H -1.279 -2.983 -2.079; H 0.046 -1.858 -2.414; H -1.567 -1.554 -3.076; C 0.468 2.977 -0.089; N -0.115 1.865 -0.801; C -0.756 2.278 -2.021; H 0.928 2.646 0.847; H -0.283 3.738 0.168; H 1.249 3.477 -0.681; H -0.045 2.750 -2.715; H -1.202 1.422 -2.530; H -1.555 3.011 -1.834; C -1.419 -3.374 2.175; C -1.148 -4.127 1.120; H -1.560 -3.805 3.160; H -1.501 -2.296 2.088; H -1.009 -3.685 0.140; H -1.056 -5.204 1.194"}}, {"species": "Hf(NMe2)4", "name": "tetrakis(dimethylamido)hafnium (TDMAH)", "formula": "C8H24HfN4", "spin": "singlet", "starts_relaxed": {"by the learned potential": 32, "by DFT, until clearly higher": 2}, "in_PBE0-D3(BJ)": {"bonds_to_the_centre": [{"ligand": "NMe2", "count": 4, "distances_Å": {"Hf–N": 2.037}, "bond_order": 0.95, "relaxed_force_constant_N_per_m": 295, "ligand's_intrinsic_charge_e": -0.35}], "angles_degrees": {"N–Hf–N": [109, 110]}, "centre's_charge_e": {"intrinsic": 1.38, "Bader": 2.45}, "dipole_moment_D": 0.01, "highest_filled_level_eV": -5.77, "orbital_gap_eV": 5.47, "zero_point_energy_kJ_per_mol": 851.6, "entropy_at_298_K_J_per_mol_K": 632, "strongest_harmonic_infrared_bands_[cm⁻¹,km/mol]": [[989, 544], [1214, 177], [1290, 211], [2962, 997], [2994, 418]], "atoms_Å": "Hf 0.000 0.000 0.000; C -2.978 0.730 -0.700; N -1.653 0.371 -1.131; C -1.562 0.243 -2.564; H -3.298 1.694 -1.122; H -3.725 -0.018 -1.006; H -3.022 0.812 0.388; H -2.258 -0.514 -2.956; H -0.553 -0.059 -2.868; H -1.789 1.190 -3.077; C 2.290 -1.946 -0.928; N 0.897 -1.706 -0.658; C 0.079 -2.859 -0.944; H 2.461 -2.215 -1.982; H 2.885 -1.056 -0.715; H 2.688 -2.770 -0.318; H -0.980 -2.644 -0.759; H 0.353 -3.722 -0.319; H 0.166 -3.176 -1.994; C 2.376 1.677 0.791; N 1.301 1.558 -0.163; C 1.300 2.635 -1.117; H 2.343 0.863 1.524; H 2.324 2.622 1.354; H 3.363 1.642 0.306; H 0.472 2.526 -1.822; H 1.192 3.615 -0.628; H 2.233 2.668 -1.699; C -0.897 0.944 2.714; N -0.543 -0.226 1.950; C -0.604 -1.430 2.736; H -0.818 1.850 2.104; H -1.929 0.893 3.092; H -0.238 1.082 3.585; H -0.325 -2.298 2.136; H 0.078 -1.389 3.599; H -1.614 -1.607 3.134"}}, {"species": "C2H4", "name": "ethylene", "formula": "C2H4", "smiles": "C=C", "spin": "singlet"}], "notes_on_the_results": {"remarks": ["In the lowest form found, C2H4 is only loosely held, over 1.3 times the sum of the covalent radii from the centre."]}, "run_times": ["search over shapes, conformers and spins, with the learned potential OrbMol-v2, 3 runs (6 to 43 atoms): 14 to 1,145 s each on 4 vCPUs (AMD EPYC).", "PBE0-D3(BJ) relaxations and vibrations, in the DFT code, 2 runs (37 to 43 atoms): 608 to 846 s each on 16 vCPUs (AMD EPYC).", "single points in four functionals, with PBE0's charges and bond orders, in the DFT code, 2 runs (37 to 43 atoms): 178 to 256 s each on 16 vCPUs (AMD EPYC).", "PBE0-D3(BJ) relaxations and vibrations, in the DFT code (6 atoms): 10 s on 4 vCPUs (AMD EPYC).", "single points in four functionals, with PBE0's charges and bond orders, in the DFT code (6 atoms): 17 s on 4 vCPUs (AMD EPYC).", "PBE0 single points without and with spin–orbit coupling, in the DFT code, 2 runs (37 to 43 atoms): 15 to 17 s each on 16 vCPUs (AMD EPYC).", "CCSD(T) in a triple-zeta basis, and MP2 in a quadruple-zeta one, in the DFT code (43 atoms): 187 s on one H200.", "CCSD(T) in a triple-zeta basis, and MP2 in a quadruple-zeta one, in the DFT code (37 atoms): 112 s on one H100.", "PBE0 single points without and with spin–orbit coupling, in the DFT code (6 atoms): 3 s on 4 vCPUs (AMD EPYC).", "CCSD(T) in a triple-zeta basis, and MP2 in a quadruple-zeta one, in the DFT code (6 atoms): 5 s on 4 vCPUs (AMD EPYC).", "PBE0-D3(BJ) single points of the two unrelaxed fragments, in the DFT code (37 atoms): 12 s on 16 vCPUs (AMD EPYC)."]}